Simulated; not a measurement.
{"formula": "LiMn3F7", "space_group": "Cmcm", "property": "altermagnetism and spin splitting", "method": {"name": "r²SCAN+U (U = 1.7 eV on Mn)", "program": "dft", "known_error": "Its classing of a given order agreed with a second analysis for all 137 antiferromagnets in our tests, so it is as sure as the calculated order and structure."}, "notes": ["The remaining notes are on the crystal's structure and ground state.", "In our tests on five chlorides and bromides, the gap in r²SCAN with a U was up to 1.5 eV too narrow. We have tested no fluoride, whose gap may be several eV too narrow.", "r²SCAN+U can choose the wrong magnetic order, or give one to a crystal that really has none."], "caution": "The crystal's structure or ground state is in some doubt; see the notes after the results.", "values": {"is_altermagnet": false, "largest_spin_moment_within_a_sphere_μB": 4.34, "best_other_order_less_best_altermagnet_meV_per_magnetic_atom": -2.4}, "structure": {"cell": {"a": 7.282, "b": 10.038, "c": 6.999}, "sites": [["Li", "4a", 0, 0, 0], ["Mn", "4b", 0, 0.5, 0], ["Mn", "8g", 0.2251, 0.2289, 0.25], ["F", "4c", 0, 0.0917, 0.25], ["F", "4c", 0, 0.3724, 0.25], ["F", "4c", 0, 0.6375, 0.25], ["F", "16h", 0.23, 0.1254, 0.5277]], "relaxed_in": "r²SCAN+U (U = 1.7 eV on Mn)", "starting_structure": "a calculated one from the Alexandria database"}, "ground_state": {"method": "r²SCAN+U", "program": "dft", "energy_above_hull_meV_per_atom": 64, "magnetic_order": "antiferromagnetic"}, "notes_on_the_results": {"notes": ["In the calculated order, spins are parallel out to 3.51 Å, and opposed in all of the Mn2–Mn2 pairs at 3.54 Å and in all of the Mn1–Mn2 pairs at 3.63 Å. An element's sites are numbered as they come in the structure. The real crystal's pattern can be another.", "It isn't an altermagnet, since a translation takes one spin's atoms to the other's, which makes the two spins' bands the same at every k-point. Of the orders that were searched, the best altermagnet lies 2.4 meV per Mn higher.", "The remaining notes are on the crystal's structure and ground state.", "In rougher runs, whose k-points may differ, another magnetic order lies only 2.8 meV per Mn above the one that is given, and has a gap in r²SCAN+U that is about 0.3 eV narrower."]}}